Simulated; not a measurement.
{"fragment": "CH2F2", "formula": "CH2F2", "face": "Rh(111)", "about": "Part of a network of reactions for the thermal atomic layer deposition of Rh on itself. The slab was cut from the crystal at rev-vdW-DF2's lattice (a = 3.811 Å), and is 6.6 Å thick, with its lowest 50% of atoms held. In rev-vdW-DF2's tests of this slab with Cl, CO and an adatom, a finer k-mesh than the energies' moved an energy of adsorption by up to 0.01 eV (0.6%), a wider cell (where the site was the same) by 0.04 eV (2.1%), and more held layers by 0.06 eV (3.0%), where the percentages are of those energies' mean size. The clean slab has no moment in rev-vdW-DF2, but r²SCAN+rVV10 has a magnetic state that is 3 meV an atom lower, which isn't used.", "method": "Plane-wave PAW DFT. rev-vdW-DF2 made the structures and vibrations, from starts that learned potentials proposed, and r²SCAN+rVV10, optB88-vdW and RPBE are single points on those structures. optB88-vdW is close kin to rev-vdW-DF2, so their agreement shows little, and RPBE has no dispersion, so it binds large fragments too weakly. A star marks what is adsorbed. Each fragment is alone in its cell on a clean face, where a film that grows is crowded and rough. Energies are electronic, with no zero-point energy unless they say so. The slab is Rh64, with its lowest 32 atoms held, in a cell of 1.01 nm² by 25 Å, with a dipole correction. Its k-mesh is 2×2 shifted for structures and 3×3 shifted for energies, which are extrapolated from a Gaussian smearing of 0.2 eV. Each energy had a search for lower electronic states. rev-vdW-DF2's also tested for a magnet, and the other methods have spin only where it found one. Free molecules and solids were relaxed in rev-vdW-DF2 too, in cells and meshes of their own, and each method has one cutoff for them and the slab. Atoms count as bonded within 1.22 times the sum of their covalent radii plus 0.1 Å, and hollows of different stacking aren't told apart. Wavenumbers are with the slab held still, so by the reduced mass the stretch of a bond to one of its atoms is too low, by up to about half where that atom is much the lighter.", "search": "The learned potential PET-MAD relaxed 112 starts, which were made by docking it at random sites. It then tried 64 changes to the lowest. Another learned potential relaxed 144 more starts. DFT relaxed 5 of the proposed structures.", "known_errors": ["Against 9 binding energies of H, O and small molecules on Ru, Rh and Ir, derived from measurements, the mean absolute error was 0.33 eV (29% of the mean size) in rev-vdW-DF2, 0.49 (43%) in r²SCAN+rVV10, 0.33 (29%) in optB88-vdW and 0.29 (25%) in RPBE. In rev-vdW-DF2, all of them were too strong. RPBE's error is mostly that of NH₃ and two alkanes, which it binds too weakly or not at all. In rev-vdW-DF2, 7 differences between them of over 0.2 eV (0.61 on average) were 25% off, and 100% had the right sign. So rev-vdW-DF2 missed our pass mark (0.2 eV and 25%, with differences under 50% off and 85% right in sign). Trends between faces are barely tested. No measured case had a halogen, a precursor or a large ligand, or was on Mo or a compound.", "A random 75 early fragments were searched again, about three times as hard and from another seed. In rev-vdW-DF2 that found a state over 0.1 eV lower (3% of a mean formation energy) in 6 of them, by at most 0.8 eV. The larger ones among them had had about 50 to 65 starts on PET-MAD, where later ones have 112."], "adsorption_energy_eV": {"reaction": "CH2F2(g) → CH2F2*", "rev-vdW-DF2": -0.22, "r²SCAN+rVV10": -0.34, "optB88-vdW": -0.29, "RPBE": 0.13, "range": "0.47 eV, 192% of their mean size (0.12 eV without RPBE)", "signs": "differ, but only by RPBE's"}, "formation_energy_eV": {"reaction": "2 HF(g) + CH4(g) → CH2F2* + 2 H2(g)", "rev-vdW-DF2": 1.48, "r²SCAN+rVV10": 1.48, "optB88-vdW": 1.36, "RPBE": 2.04, "range": "0.68 eV, 43% of their mean size (0.12 eV without RPBE)", "signs": "agree"}, "desorption": {"about": "Whole, by detailed balance with an ideal gas, assuming that every collision sticks with no barrier, on 15 sites a nm². It may react sooner. The adsorbate's atoms vibrate harmonically on a rigid slab, with imaginary modes and those under 50 cm⁻¹ raised to that, which understates the entropy of what is loosely bound.", "°C": [200, 300, 400], "rev-vdW-DF2_zero_point_change_on_adsorbing_eV": 0.01, "free_energy_of_adsorption_at_10_Pa_eV": {"rev-vdW-DF2": [0.83, 1.04, 1.24], "r²SCAN+rVV10": [0.71, 0.92, 1.12], "optB88-vdW": [0.76, 0.97, 1.17]}, "log10_rate_constant_per_s": {"rev-vdW-DF2": [12.9, 13.1, 13.2], "r²SCAN+rVV10": [11.6, 12.1, 12.3], "optB88-vdW": [12.2, 12.5, 12.7], "range": [1.3, 1.0, 0.9]}, "unbound_at_this_structure_or_too_weakly_bound_for_a_rate_in": ["RPBE"]}, "in_rev-vdW-DF2": {"bonded": "no bond to the slab", "bonds_to_the_slab_Å": "none, and the nearest contact is 2.81 Å", "own_bonds_Å": {"F1–C2": 1.37, "C2–H3": 1.1, "C2–H4": 1.1, "C2–F5": 1.37}, "bader_charge_e": -0.04, "bader_charges_e": {"F1": -0.65, "C2": 1.13, "H3": 0.06, "H4": 0.07, "F5": -0.65}, "work_function_eV": {"clean": 5.43, "with_it": 5.01}, "largest_move_of_a_slab_atom_Å": 0.01, "wavenumbers_cm-1": "20 25 38 48 54 116 504 992 1052 1127 1215 1386 1449 2906 3012", "poses_and_their_eV_above_it_on_the_structures_mesh": [["no bond to the slab", 0.0], ["no bond to the slab", 0.03]], "structure_Å": "F1 0.00 0.00 3.08; C2 -1.11 0.75 3.39; H3 -1.12 1.65 2.76; H4 -1.10 0.96 4.47; F5 -2.22 0.00 3.10"}, "run_times": ["a search for a fragment's poses with the learned potential PET-MAD (69 atoms): 454 s on 16 vCPUs (Intel Xeon).", "relaxations with a learned potential, and not DFT (69 atoms): 20 s on one shared H100.", "rev-vdW-DF2 relaxation of a slab, 6 runs (64 to 69 atoms): 27 to 105 s each on 16 vCPUs (AMD EPYC).", "rev-vdW-DF2 single point on a slab, with a search for lower electronic states, 3 runs (64 to 69 atoms): 18 to 373 s each on 16 vCPUs (AMD EPYC).", "r²SCAN+rVV10 single point on a slab, with a search for lower electronic states, 2 runs (64 to 69 atoms): 101 to 465 s each on 16 vCPUs (AMD EPYC, Intel Xeon).", "optB88-vdW single point on a slab, with a search for lower electronic states, 2 runs (64 to 69 atoms): 40 to 77 s each on 16 vCPUs (AMD EPYC).", "RPBE single point on a slab, with a search for lower electronic states, 2 runs (64 to 69 atoms): 29 to 47 s each on 16 vCPUs (AMD EPYC, Intel Xeon).", "rev-vdW-DF2 force constants of an adsorbate by finite differences in the DFT code (69 atoms): 565 s on 16 vCPUs (AMD EPYC)."]}